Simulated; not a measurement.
{"formula": "Ce4Tm11S22", "space_group": "C2/m", "property": "Bader charges", "method": {"name": "r²SCAN, with Bader's analysis of the density", "program": "our DFT code", "known_error": "In our tests on ten compounds of lanthanides with 4f in the core, our DFT code's charge on the lanthanide was 0.03 to 0.08 e higher than VASP's, and no other element's differed by more."}, "notes": ["Sites are numbered by element in the order of the structure's list, and are given only where an element's atoms differ by 0.05 e or more.", "A Bader charge is not an oxidation state: in a salt it's usually smaller, and in an alloy it also counts how the atoms share the space.", "Our own script averages the atoms' charges, and gives any maximum of the density on a bond between two like atoms of a non-metal or metalloid to those atoms.", "Electrons between the atoms, as in an electride, count as an atom's unless the density has a maximum there.", "The remaining notes are on the crystal's structure and ground state.", "Tm is calculated as trivalent, with its 4f electrons held in the core, so their moment and levels are left out. Its PAW file is pslibrary's, regenerated with an added f projector that was set by agreement with VASP.", "r²SCAN leaves the 4f electron of trivalent Ce at the Fermi level, which can make an insulator a metal. A partly filled 4f shell has several states in r²SCAN, and a calculation can end in one that is up to 0.1 eV per atom above the lowest.", "r²SCAN can give a metal moments that are too large, or that the real one lacks, and can choose the wrong order."], "caution": "The crystal's structure or ground state is in some doubt; see the notes after the results.", "values": {"mean_charges_e": {"Ce": 1.86, "Tm": 1.98, "S": -1.33}, "charges_of_unlike_sites_e": {"S1": -1.36, "S2": -1.31, "S3": -1.35, "S4": -1.29, "S5": -1.33, "S6": -1.3, "S7": -1.35, "S8": -1.29, "S9": -1.35, "S10": -1.32, "S11": -1.35}, "mean_basin_volumes_Å3": {"Ce": 19.9, "Tm": 14.5, "S": 28.2}}, "structure": {"cell": {"a": 38.855, "b": 3.922, "c": 11.272, "beta": 91.44}, "sites": [["Ce", "4i", 0.1048, 0, 0.0123], ["Ce", "4i", 0.3671, 0, 0.3492], ["Tm", "2a", 0, 0, 0], ["Tm", "4i", 0.0699, 0, 0.3608], ["Tm", "4i", 0.2027, 0, 0.9416], ["Tm", "4i", 0.2637, 0, 0.3525], ["Tm", "4i", 0.3421, 0, 0.6994], ["Tm", "4i", 0.4619, 0, 0.2698], ["S", "4i", 0.008, 0, 0.2403], ["S", "4i", 0.0872, 0, 0.753], ["S", "4i", 0.1351, 0, 0.4504], ["S", "4i", 0.1691, 0, 0.1514], ["S", "4i", 0.1897, 0, 0.6907], ["S", "4i", 0.255, 0, 0.1197], ["S", "4i", 0.2802, 0, 0.5901], ["S", "4i", 0.3497, 0, 0.092], ["S", "4i", 0.407, 0, 0.7862], ["S", "4i", 0.4442, 0, 0.4927], ["S", "4i", 0.4537, 0, 0.0307]], "relaxed_in": "r²SCAN", "starting_structure": "a calculated one from the Materials Project"}, "ground_state": {"method": "r²SCAN", "program": "our DFT code", "energy_above_hull_meV_per_atom": 0, "magnetic_order_without_the_4f_moments_of_Tm": "antiferromagnetic", "kind_of_order_is_decided_in_this_method": false}, "notes_on_the_results": {"notes": ["The remaining notes are on the crystal's structure and ground state.", "The magnetic order is undecided, since the lowest states are too close to rank with confidence.", "The ground state's Fermi level lies about 0.8 eV above a gap of about 0.9 eV, with 5 electrons between them for every 37 atoms."]}, "run_times": {"this_property": ["Our DFT code, r²SCAN single point with Bader charges, with its SCF unconverged (74 atoms, 60 k-points, spin-polarised): 66 min on 32 vCPUs (AMD EPYC).", "Our DFT code, r²SCAN single point with Bader charges, out of memory (74 atoms, 60 k-points, spin-polarised): 3 s on 32 vCPUs (AMD EPYC).", "Our DFT code, r²SCAN single point with Bader charges (74 atoms, 60 k-points, spin-polarised): 2.1 h on 32 vCPUs (AMD EPYC).", "Together these used 104 vCPU-hours."]}}